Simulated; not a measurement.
{"formula": "Ca8As5P", "space_group": "I-4", "property": "optical response and colour of a metal", "method": {"name": "r²SCAN+rVV10", "program": "dft", "known_error": "In our tests on 21 metals, its reflectance near 633 nm missed the measured one by 4 percentage points in the median, but by 19 to 28 in copper, TiN and AuAl₂, and in an earlier test by 38 in VN."}, "notes": ["The spectrum is that of independent particles, without local fields or spin–orbit coupling. The free electrons' damping isn't calculated, but taken as 0.1 eV. The transitions between bands are smeared by 0.1 eV, and their lifetimes, which would smooth peaks and dips, are left out.", "A reflectance is a flat surface's at normal incidence, and the colour is that of its mirror reflection in daylight. They and ε are means over polarisations. The film is free-standing and has that mean ε, and the sunlight is AM1.5G. The sphere is far smaller than the wavelength, and a value for a range is a mean over photon energy.", "The lowest plasmon is taken as the first energy at which ε₁ rises through zero with an ε₂ under 2, or under 5 if that zero is sharp. The strongest peak of energy loss can lie far higher. Over 8 eV ε₁ often grazes zero, so the plasmon can be many eV wide, and another zero could have counted. Its energy hasn't been tested against measurement."], "structure": {"cell": {"a": 8.84, "c": 8.869}, "sites": [["Ca", "8g", 0.0693, 0.1838, 0.304], ["Ca", "8g", 0.071, 0.3225, 0.948], ["As", "2a", 0, 0, 0], ["As", "8g", 0.1242, 0.2506, 0.6261], ["P", "2c", 0, 0.5, 0.25]], "relaxed_in": "r²SCAN+rVV10", "starting_structure": "a calculated one from the Alexandria database"}, "values": {"unscreened_plasma_energy_of_free_electrons_eV": 1.91, "polarisation_of_plasmon_and_onset": "none, as they are those of the mean ε", "lowest_plasmon_eV": 14.29, "interband_onset_eV": null, "reflectance_percent": {"450 nm": 33, "550 nm": 21, "633 nm": 15, "650 nm": 13}, "permittivity_at_633_nm": {"ε1": 5.0, "ε2": 0.34}, "interband_ε2": {"0.5 eV": 47, "0.75 eV": 10, "1 eV": 5.8, "1.25 eV": 5.5, "1.5 eV": 1.7, "2 eV": 0.29, "3 eV": 10, "5 eV": 9.0}, "colour_CIELAB": {"L*": 53, "a*": -2, "b*": -19, "C*": 19}, "sunlight_absorbed_by_an_opaque_piece_percent": 69, "daylight_through_a_10_nm_film_percent": 85, "width_of_hyperbolic_range_eV": 0.0, "absorption_of_a_small_sphere_in_water_um2_per_um3": {"400 to 700 nm": 3.3, "700 to 1350 nm": 16}, "mean_interband_ε2_from_800_to_2500_nm": 10}, "ground_state": {"method": "r²SCAN+rVV10", "program": "dft", "energy_above_hull_meV_per_atom": 50, "magnetic_order": "none"}, "notes_on_the_results": {"notes": ["The mean ε₁ first rises through zero at 0.26 eV, but with an ε₂ of 52 that is too damped to count as a plasmon. The lowest zero that is sharp, or has little loss, is the plasmon at 14.29 eV.", "Up to 8 eV, the mean ε₂ of the transitions between bands has local peaks of 54 at 0.4 eV, 11 at 3.2 eV and 9.6 at 5.3 eV. It is already over 1 at 0.3 eV, the lowest energy that is looked at, so no onset is given. But it falls under 1 higher up. Counting only energies below 5 eV, it stays there longest from 1.66 eV, and that stretch ends at 2.51 eV. A clear window, in which it stays under 1 just above the plasmon, is looked for only where the plasmon lies under 5 eV.", "Between 0.5 and 5 eV, a small sphere of it in water absorbs with its most prominent peak at 1.36 eV, where its cross-section for each volume is 28 μm² per μm³ and ε is −1.2 + 3.7i for the polarisation that absorbs most. By 5 eV that cross-section has risen further, to 36. The sphere's plasmon needs ε₁ near −3.5 and a small ε₂.", "From 5.51 eV to 5.58 eV, ε₁ is negative for one polarisation and positive for another. But to count as hyperbolic it has to be larger in size than ε₂ in both, and no such range is 0.05 eV wide. Within that stretch it comes nearest at 5.54 eV, where ε is 0.19 + 8.6i across c and −0.20 + 8.7i along c.", "The remaining notes are on the crystal's structure and ground state.", "The ground state's Fermi level lies about 0.6 eV below a gap of about 1.9 eV, with 2 holes between them for every 14 atoms."]}, "run_times": {"this_property": ["r²SCAN+rVV10 single point with independent-particle optics (14 atoms, 192 k-points, 48-point k-mesh for the optics, 217 bands, k·p interpolation between the k-points): 40 s on 16 vCPUs (AMD EPYC)."]}}